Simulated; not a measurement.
{"formula": "CsYP2Se4S3", "space_group": "C2", "property": "electric field gradients and quadrupole couplings", "method": {"name": "r²SCAN+rVV10", "program": "dft", "known_error": "In our tests on 74 crystals, 83 quadrupole couplings of various elements lay typically 10% from the measured ones, and within 25% four times in five, though small ones can be far off."}, "notes": ["The gradients are for atoms at rest. Vzz is the tensor's principal value of largest size. A coupling is the size of eQVzz/h, for the isotope's tabulated quadrupole moment Q (Stone, IAEA, INDC(NDS)-0833, 2021). A site's number counts its element's sites in the structure's order.", "The remaining notes are on the crystal's structure and ground state.", "The gap in r²SCAN+rVV10 is typically 20 to 30% too narrow, by our tests."], "caution": "Some of these results are doubtful; see the notes after them.", "structure": {"cell": {"a": 9.246, "b": 10.364, "c": 6.723, "beta": 101.22}, "sites": [["Cs", "2a", 0, 0, 0], ["Y", "2b", 0, 0.6009, 0.5], ["P", "4c", 0.1878, 0.2529, 0.5935], ["Se", "4c", 0.166, 0.6319, 0.1887], ["Se", "4c", 0.2213, 0.7828, 0.6785], ["S", "2b", 0, 0.1284, 0.5], ["S", "4c", 0.1315, 0.4063, 0.7475]], "relaxed_in": "r²SCAN+rVV10", "starting_structure": "a calculated one from the Open Quantum Materials Database"}, "values": {"sites": {"Cs": {"Vzz_1e21_V_per_m2": 4.38, "asymmetry": 0.81, "isotope": "133Cs", "quadrupole_coupling_size_MHz": 0.364, "highest_NQR_line_MHz": 0.072}, "Y": {"Vzz_1e21_V_per_m2": 1.63, "asymmetry": 0.23}, "P": {"Vzz_1e21_V_per_m2": 3.37, "asymmetry": 0.14}, "Se1": {"Vzz_1e21_V_per_m2": 45.3, "asymmetry": 0.06}, "Se2": {"Vzz_1e21_V_per_m2": 47.1, "asymmetry": 0.12}, "S1": {"Vzz_1e21_V_per_m2": -21.3, "asymmetry": 0.57, "Vzz_axis": "at 89° to its shortest bond (to P)", "isotope": "33S", "quadrupole_coupling_size_MHz": 35.7, "highest_NQR_line_MHz": 18.8}, "S2": {"Vzz_1e21_V_per_m2": 19.3, "asymmetry": 0.04, "Vzz_axis": "towards a neighbouring P", "isotope": "33S", "quadrupole_coupling_size_MHz": 32.4, "highest_NQR_line_MHz": 16.2}}}, "ground_state": {"method": "r²SCAN+rVV10", "program": "dft", "energy_above_hull_meV_per_atom": 41, "magnetic_order": "none"}, "notes_on_the_results": {"notes": ["By Löwdin's projections, S1's p orbital along the axis of Vzz holds 1.81 electrons, and the two across it 1.28 each on average; S2's p orbital along the axis of Vzz holds 1.17 electrons, and the two across it 1.72 each on average. These counts move charge from anions to cations, so they compare only between sites with like neighbours, and to about 0.03 electron. In our tests such counts followed large changes of a gradient, but not always those of about 10%.", "Where the asymmetry is near 1, Vzz's sign and axis say little."]}, "run_times": {"this_property": ["r²SCAN+rVV10 single point with electric field gradients (11 atoms, 128 k-points): 18 s on 16 vCPUs (Intel Xeon).", "r²SCAN+rVV10 single point (11 atoms, 128 k-points): 19 s on 16 vCPUs (Intel Xeon).", "Together these used 9.9 vCPU-minutes."]}}